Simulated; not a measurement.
{"formula": "LaCoIn4", "space_group": "Pmma", "property": "magnetic ground state among collinear orders", "method": {"name": "r²SCAN", "program": "dft", "known_error": "On metals of V to Ni other than oxides and halides in our tests, it told rightly whether a magnet has a net moment or is an antiferromagnet in 82 of 96, made strong magnets' net moments 14% too large on average, and gave moments to 13 of 22 that have no magnetic order. Its competing phases and elements may have used any of our builds. Put on one zero, their energies agreed within 0.13 meV per atom in nine of ten, but about one magnetic run in fifty ended in another state."}, "notes": ["The moments are spins alone, and a site's is that within a sphere whose radius is about 0.4 of its atom's shortest bond.", "r²SCAN puts the magnetic metals Cr, Fe and Co too low in energy beside many of their compounds, so one that has been made can seem unstable, most of all where that element is among its competing phases.", "Plain r²SCAN's moments in the antiferromagnetic metals that we tested were about right where the measured ones are large, but 1 to 2 μB too high where those are about 2 μB or less. Plain r²SCAN also gives moments, small or large, to many metals that have no magnetic order."], "caution": "Some of these results are doubtful; see the notes after them.", "values": {"magnetic_order": "antiferromagnetic", "kind_of_order_is_decided_in_this_method": true, "net_moment_μB_per_formula_unit": 0.0, "site_moments_μB": {"Co": [0.8, -0.8]}, "list_of_orders": [{"order": "the ground state's order (spins opposed in none of the Co–Co pairs at 4.38 Å, all at 5.08 Å, all at 6.17 Å and none at 7.41 Å)", "energy_meV_per_magnetic_atom": -7.9}, {"order": "spins opposed in all of the Co–Co pairs at 4.38 Å, none at 5.08 Å, none at 6.17 Å and none at 7.41 Å", "energy_meV_per_magnetic_atom": -6.4}, {"order": "spins opposed in none of the Co–Co pairs at 4.38 Å, all at 5.08 Å, none at 6.17 Å and all at 7.41 Å (0.5 μB on Co)", "energy_meV_per_magnetic_atom": -2.0}, {"order": "spins opposed in all of the Co–Co pairs at 4.38 Å, none at 5.08 Å, all at 6.17 Å and all at 7.41 Å (0.4 μB on Co)", "energy_meV_per_magnetic_atom": -0.9}, {"order": "no moments", "energy_meV_per_magnetic_atom": 0}]}, "structure": {"cell": {"a": 8.389, "b": 4.391, "c": 7.423}, "sites": [["La", "2e", 0.25, 0, 0.3925], ["Co", "2e", 0.25, 0, 0.805], ["In", "2a", 0, 0, 0], ["In", "2f", 0.25, 0.5, 0.0574], ["In", "4j", 0.0697, 0.5, 0.6903]], "relaxed_in": "r²SCAN", "starting_structure": "a calculated one from the Alexandria database"}, "ground_state": {"method": "r²SCAN", "program": "dft", "energy_above_hull_meV_per_atom": 75}, "notes_on_the_results": {"notes": ["By their coarse meshes of k-points, the list's energies can be several meV off.", "Another structure of this formula, one built by analogy with a form of LaNiIn₄, in space group Cmcm, lies 35 meV per atom below the crystal.", "Spins are parallel out to 4.39 Å, and opposed in all of the Co–Co pairs at 5.10 Å and in all at 6.17 Å. The spins form alternating (100) layers, 4.2 Å apart. Only some starts reach its moments, and DFT often gives such a metal moments that the real one lacks, so this one's may not be real.", "This is the lowest state found from 15 collinear starts. The list's distances and energies, per Co, are from rougher runs with fewer k-points, on the structure relaxed from parallel spins. With the two compared states relaxed and with the full k-points, this state lies 6.7 meV per Co below the state without moments. The list leaves out further states, from −0.9 up."]}}